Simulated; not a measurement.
{"title": "A matched pair for the selective deposition of Mo: MoCl₅, with Et₂S as the inhibitor, on Mo(110) and on SiO₂", "precursor": "MoCl₅ [molybdenum pentachloride]", "inhibitor": "Et₂S [diethyl sulfide]", "co-reactant": "H₂ [hydrogen]", "series": ["Selective deposition: MoCl₅ [molybdenum pentachloride], after each inhibitor, on two surfaces. The first is bare Mo(110), and the second is amorphous SiO₂ with 4.1 OH per nm²"], "method": "Plane-wave PAW DFT, on periodic slabs. Learned potentials quenched any glass and proposed the poses and paths, and r²SCAN+rVV10 refined the lowest, so it gives the structures, bond lengths and charges. The other functionals' energies are single points on those structures, with hybrids only where the slab has a gap. A lower pose or path may exist, and only a few sorts of first reaction were searched. On a layer those were up to three sorts at what is left of the surface, and one attack on the inhibitor.", "known_errors": "Such calculations failed our test of whether they predict a measured selectivity. A kinetic rule, which we fixed beforehand, turned their energies into a call of growth on one surface, on the other, or with no selectivity. It was right for 22 of 50 published cases (44%), where always saying “no selectivity” is right for 25. Of the 25 selective cases it got 6 and had 3 backwards, and it called 9 of the other 25 selective. Where all the functionals agreed it was right for 19 of 38. On 24 further cases it got 11, as does that same guess. This tests the slabs, the energies and that rule together, and says nothing of any one energy's accuracy. The simpler comparisons of rates that are given here weren't tested themselves, and neither they nor the methods' agreement should be read as a forecast of whether or where a film grows. Each surface is one small, ideal patch, which is taken to stay as it is. A rate is that of the most reactive site that was found, however scarce, so a face with few such sites can seem as reactive as one with many. Steps, grain boundaries, dirt, later reactions, the precursor's decomposition in the gas and the growth of nuclei are left out, so a ratio of first steps' rates isn't a film's selectivity. This method's transition states missed our check against measurements: r²SCAN+rVV10 put 18 of 19, mostly of small molecules on silicon and metals, lower against the gas than experiments do, and was off by 0.38 eV on average (76% of their mean size, or 3.7 decades in a rate at 250 °C), and rev-vdW-DF2 by 0.30 eV (59%). A second check judged r²SCAN+rVV10's mean errors by pass marks that we fixed beforehand. Its measurements are mostly of small molecules, and its desorptions mostly of weakly bound ones, near 200 K. The 55 free-energy barriers to desorption from metals were 22% off, mostly too high, which passes, but is no better than guessing one value for all (rev-vdW-DF2 was 30% off, mostly too low, and misses). Without Au and Ag r²SCAN+rVV10's error is 32%, which would miss. The 31 on bare oxides and graphite were 18% off, which passes (rev-vdW-DF2 was 29% off, and misses). The 20 prefactors of desorption were 1.5 decades off, mostly too high, which only just passes, but is no better than guessing one value for all. The 16 free-energy barriers to a first reaction on metals were 26% off, mostly too low, which misses (rev-vdW-DF2 was 26% off, mostly too low, and misses). The 14 free-energy barriers to a layer's decomposition on metals were 51% off, mostly too high, which misses, and is no better than guessing one value for all (rev-vdW-DF2 was 50% off, and misses). The worst was four times too high, in a perfect layer that left its fragments no free site, and 3 more layers gave no value. The 10 chances that a precursor reacts at a collision were 4.2 decades off, too high in 8, which misses, and is no better than guessing one value for all (rev-vdW-DF2 was 4.0 decades off, too high in 8, and misses). About half of those references are our estimates from the dose that saturates a face, whereas the calculation is for its best site. The 12 chances that H₂ or CH₄ reacts at a collision with a metal were 1.6 decades off, too high in 12, which passes (rev-vdW-DF2 was 1.0 decades off, too high in 10, and passes). The 43 full layers' densities were 27% off, which misses. On metals the outcome was right for 42 of 43 molecules that react on heating, and 18 of 27 that leave whole, which misses. Another 5 of its slowest cases hadn't ended. No rate was checked for a precursor of Mo, Ru or Hf, on a native oxide, or for any precursor on a layer. The SiO₂ slab isn't in its lowest form. The values here count from the slab as it was prepared, unless they say otherwise.", "definitions": "Energies are electronic ones, in eV, with no zero-point term. A binding energy, a top and a reaction energy count from the surface and the molecule apart, and are negative where they lie lower. A reaction's top is its highest saddle, or what stands in for one, and its products may lie higher still. Its barrier is that top above the whole molecule's bound state, as it's given. No barrier was searched between that state and the gas or a path's start, so the desorption barrier is taken as the binding's size. A reaction's values are those of the site where its path was followed, and its product may lie lower at another. A table of the fastest reaction's rates takes each method's own fastest at each temperature. But on a layer each reaction's way in from the gas was followed too, and gives the top where it's the harder step. A layer's loss counts from the intact layer, with any co-reactant apart. It's that of one of the better-held molecules, so a weaker one may go sooner, and the last ones later. A method that has no value for it is given r²SCAN+rVV10's in the fates. Those and the uptakes are a freshly dosed layer's, before any co-reactant. A star marks what is bound to the surface, and ·H a molecule or ligand that has taken up a hydrogen.", "rates": {"about": "Rates are by transition-state theory, from each named method's energies on r²SCAN+rVV10's structures, with a value for each temperature. The spread is the range of the methods' logarithms. rev-vdW-DF2 and optB88-vdW are close kin, so their agreement shows little. Gases are ideal, with their translation, rigid rotation, symmetry number and spin. Calculated vibrations are r²SCAN+rVV10's harmonic ones, of the whole molecule and of the surface's light atoms that it engages. A small imaginary one counts as real, and any under 50 cm⁻¹ is raised to that. Vibrations from the clean face are r²SCAN+rVV10's harmonic ones for the same sort of state without the inhibitor, so they leave out any entropy that crowding takes. Estimated vibrations come from a rule of ours, which turns a gas's rigid motions into soft vibrations and is fitted to calculated ones, so their prefactors are only typical ones. On 919 calculated states, most of them outside that fit, it misses the free energy's thermal part by 12% on average (about 13-fold in a rate at 280 °C), and by far more with bulky ligands, so it's shifted to match a like calculated state where there is one. Every site is taken to cover 0.2 nm², to match the calculated one, to ignore its neighbours and to trap each molecule that strikes it while it's empty. Desorption follows from that by detailed balance. “At once” marks a constant over kT/h, about 10¹³ s⁻¹, where this theory fails and no spread is given. A reaction's rate is how fast an unreacted site is converted for good, if that were its only reaction. A product can fall back until its by-product leaves, or until a further step uses it up, which is assumed to take a second. Only the time that a site spends unreacted is counted, so a rate can exceed that step's. A reaction with no barrier, whose product lies below the bound molecule, is taken straight from the gas, with no wait as that molecule, so its rate is an upper limit. A layer's group that leaves as a molecule counts as lost only once it's in the gas. An H atom that splits off an arriving molecule on a metal is assumed not to return. The rate includes the wait for a molecule, so it can't exceed the collisions, and methods that all reach that limit may still differ on the barrier. Tunnelling, other conformers and a weakly bound molecule's free gliding are left out, so the spread isn't the whole error. These are single steps on an ideal face, and not rates of growth.", "celsius": [250, 400, 550], "pressures_Pa": {"precursor": 10, "inhibitor": 100, "co-reactant": 100}}, "surfaces": {"Mo(110)": {"is": "bare Mo(110)", "work_function_eV": {"r²SCAN+rVV10": 4.74}}, "SiO₂": {"is": "amorphous SiO₂ with 4.1 OH per nm²", "note": "This is one patch of 1.5 nm² of one glass, whose sites differ from each other and from other patches'. It has strained small rings, and hollows about 5 Å deep.", "slab's_band_edges_from_the_vacuum_eV": {"r²SCAN+rVV10": {"highest_filled": -8.15, "lowest_empty": -1.93}, "HSE06-D3(BJ)": {"highest_filled": -9.09, "lowest_empty": -1.75}}}}, "precursor_on_the_clean_surfaces": {"Mo(110)": {"cell": "1.12 nm², 64 atoms before the gas, 3×3 k-points and 510 eV", "doubts": ["Some of these results are doubtful; see the notes after them."], "whole_molecule": {"held_by": "4 bonds between its Mo and the face's Mo and 8 bonds between its Cl and the face's Mo", "shortest_distances_Å": {"its Mo to the face's Mo": 2.58, "its Cl to the face's Mo": 2.41}, "its_most_stretched_bond": "Mo–Cl, by 16%", "bader_charge_of_the_bound_molecule_e": -1.8, "binding_energy_eV": {"r²SCAN+rVV10": -6.78, "rev-vdW-DF2": -6.31, "optB88-vdW": -6.23, "spread": "0.55 eV (8%)"}, "vibrations": "calculated", "desorption": {"log10_prefactor_per_second_at_400_C": 17.4, "log10_rate_constant_per_second": {"r²SCAN+rVV10": [-46.6, -32.3, -23.3], "rev-vdW-DF2": [-42.0, -28.8, -20.4], "optB88-vdW": [-41.3, -28.2, -19.9], "spread": [5.3, 4.1, 3.4]}}}, "fastest_reaction_by_r²SCAN+rVV10_at_400_C": {"equation": "MoCl₅ → MoCl₄* + Cl*", "doubts": ["Some of these results are doubtful; see the notes after them."], "sort": "scission of its Mo–Cl bond", "bader_charge_of_the_gas's_atoms_at_its_end_e": -2.19, "reaction_energy_eV": {"r²SCAN+rVV10": -7.56, "rev-vdW-DF2": -6.98, "optB88-vdW": -6.85, "spread": "0.71 eV (9%)"}, "vibrations": "calculated", "notes_on_the_results": {"doubts": ["No barrier was found on the path to its product, so its rate is an upper limit."]}}, "log10_rate_of_the_fastest_reaction_per_site_per_second": {"r²SCAN+rVV10": [4.1, 4.1, 4.0], "rev-vdW-DF2": [4.1, 4.1, 4.0], "optB88-vdW": [4.1, 4.1, 4.0], "spread": [0.0, 0.0, 0.0]}, "notes_on_the_results": {"doubts": ["The search for poses also met a reacted state (MoCl₅ → MoCl₃* + Cl* + Cl*) at about -7.7 eV in r²SCAN+rVV10, below the bound molecule and every product on the surface that is given. No path to it is given, so the molecule may be held more firmly than these values and rates suggest."]}}, "SiO₂": {"cell": "1.45 nm², 101 atoms before the gas, 1×1 k-points and 540 eV", "whole_molecule": {"held_by": "1 bond between its Mo and the face's O and 1 hydrogen bond between its Cl and the face's H", "shortest_distances_Å": {"its Mo to the face's O": 2.28, "its Cl to the face's H": 2.11}, "bader_charge_of_the_bound_molecule_e": -0.04, "binding_energy_eV": {"r²SCAN+rVV10": -1.08, "rev-vdW-DF2": -0.9, "optB88-vdW": -1.18, "HSE06-D3(BJ)": -1.15, "spread": "0.28 eV (26%)"}, "vibrations": "calculated", "desorption": {"log10_prefactor_per_second_at_400_C": 17.6, "log10_rate_constant_per_second": {"r²SCAN+rVV10": [8.3, 10.4, 11.7], "rev-vdW-DF2": [10.0, 11.7, 12.8], "optB88-vdW": [7.4, 9.7, 11.1], "HSE06-D3(BJ)": [7.6, 9.9, 11.3], "spread": [2.6, 2.0, 1.7]}}}, "fastest_reaction_by_r²SCAN+rVV10_at_400_C": {"equation": "O–H* + MoCl₅ → O–MoCl₄* + HCl", "doubts": ["Some of these results are doubtful; see the notes after them."], "sort": "exchange of its Cl with the face's O–H", "lengths_at_its_top_Å": {"O–H, parting": 1.83, "H–Cl, forming": 1.31, "Mo–O, forming": 1.96}, "barrier_eV": {"r²SCAN+rVV10": 0.66, "rev-vdW-DF2": 0.6, "optB88-vdW": 0.56, "HSE06-D3(BJ)": 0.64, "spread": "0.10 eV (15%)"}, "top_eV": {"r²SCAN+rVV10": -0.41, "rev-vdW-DF2": -0.31, "optB88-vdW": -0.62, "HSE06-D3(BJ)": -0.51, "spread": "0.31 eV (76%)"}, "reaction_energy_with_the_by_product_in_the_gas_eV": {"r²SCAN+rVV10": -0.2, "rev-vdW-DF2": -0.15, "optB88-vdW": -0.4, "HSE06-D3(BJ)": -0.35, "spread": "0.25 eV (125%)"}, "the_same_with_the_product_settled_to_a_lower_form_which_the_rates_do_not_use_eV": {"r²SCAN+rVV10": -0.67, "rev-vdW-DF2": -0.5, "optB88-vdW": -0.65, "HSE06-D3(BJ)": -0.72, "spread": "0.22 eV (33%)"}, "desorption_barrier_of_the_by_product_eV": {"r²SCAN+rVV10": 0.34, "rev-vdW-DF2": 0.31, "optB88-vdW": 0.4, "HSE06-D3(BJ)": 0.37, "spread": "0.09 eV (26%)"}, "vibrations": "calculated", "log10_prefactor_per_second_at_400_C": 13.3, "notes_on_the_results": {"doubts": ["Another proposed path, which might be lower, came to nothing in DFT."]}}, "log10_rate_of_the_fastest_reaction_per_site_per_second": {"r²SCAN+rVV10": [3.1, 2.3, 1.8], "rev-vdW-DF2": [2.2, 1.6, 1.2], "optB88-vdW": [4.1, 3.7, 3.1], "HSE06-D3(BJ)": [3.8, 3.0, 2.4], "spread": [1.9, 2.1, 1.9]}, "other_reactions": [{"equation": "MoCl₅ → MoCl₄* + Cl*", "no_result": "DFT followed it, but its top, its product or its rate was unsound, so its values are left out. As calculated it wasn't clearly faster than those that are given, though it might be."}]}}, "inhibitor_on_the_clean_surfaces": {"Mo(110)": {"cell": "1.12 nm², 64 atoms before the gas, 3×3 k-points and 510 eV", "whole_molecule": {"held_by": "2 bonds between its S and the face's Mo", "shortest_distances_Å": {"its S to the face's Mo": 2.43}, "bader_charge_of_the_bound_molecule_e": -0.2, "binding_energy_eV": {"r²SCAN+rVV10": -2.35, "rev-vdW-DF2": -2.13, "optB88-vdW": -2.1, "spread": "0.25 eV (11%)"}, "vibrations": "calculated", "desorption": {"log10_prefactor_per_second_at_400_C": 16.9, "log10_rate_constant_per_second": {"r²SCAN+rVV10": [-4.6, 0.2, 3.3], "rev-vdW-DF2": [-2.5, 1.9, 4.6], "optB88-vdW": [-2.3, 2.0, 4.7], "spread": [2.3, 1.8, 1.4]}}}, "fastest_reaction_by_r²SCAN+rVV10_at_400_C": {"equation": "Et₂S → C₄H₉S* + H*, by C–H scission", "doubts": ["Some of these results are doubtful; see the notes after them."], "sort": "scission of one of its C–H bonds", "lengths_at_its_top_Å": {"C–H, parting": 1.44}, "bader_charge_of_the_gas's_atoms_at_its_end_e": -1.1, "barrier_eV": {"r²SCAN+rVV10": 0.62, "rev-vdW-DF2": 0.61, "optB88-vdW": 0.7, "spread": "0.09 eV (15%)"}, "top_eV": {"r²SCAN+rVV10": -1.73, "rev-vdW-DF2": -1.51, "optB88-vdW": -1.4, "spread": "0.33 eV (19%)"}, "reaction_energy_eV": {"r²SCAN+rVV10": -2.85, "rev-vdW-DF2": -2.54, "optB88-vdW": -2.43, "spread": "0.42 eV (15%)"}, "vibrations": "calculated", "log10_prefactor_per_second_at_400_C": 13.0, "notes_on_the_results": {"doubts": ["By r²SCAN+rVV10 at 400 °C its H could return within a second, so its rate holds only if that H is carried off.", "Its reaction energy is that of a lower form of the product, to which no way was calculated."]}}, "log10_rate_of_the_fastest_reaction_per_site_per_second": {"r²SCAN+rVV10": [5.4, 5.3, 5.3], "rev-vdW-DF2": [5.4, 5.3, 5.3], "optB88-vdW": [5.4, 5.3, 5.3], "spread": [0.0, 0.0, 0.0]}, "other_reactions": [{"equation": "Et₂S → C₂H₅S* + C₂H₅*", "r²SCAN+rVV10": {"top_eV": -1.6, "reaction_energy_eV": -3.67}}]}, "SiO₂": {"cell": "1.45 nm², 101 atoms before the gas, 1×1 k-points and 540 eV", "whole_molecule": {"held_by": "2 hydrogen bonds between its S and the face's H", "shortest_distances_Å": {"its S to the face's H": 2.28}, "bader_charge_of_the_bound_molecule_e": 0.1, "binding_energy_eV": {"r²SCAN+rVV10": -0.97, "rev-vdW-DF2": -0.97, "optB88-vdW": -1.18, "HSE06-D3(BJ)": -1.1, "ωB97M-V": -0.96, "spread": "0.22 eV (23%)"}, "vibrations": "calculated", "desorption": {"log10_prefactor_per_second_at_400_C": 15.8, "log10_rate_constant_per_second": {"r²SCAN+rVV10": [7.8, 9.6, 10.7], "rev-vdW-DF2": [7.8, 9.6, 10.7], "optB88-vdW": [5.9, 8.1, 9.5], "HSE06-D3(BJ)": [6.6, 8.7, 10.0], "ωB97M-V": [7.9, 9.7, 10.8], "spread": [2.0, 1.6, 1.3]}}}, "reactions": "None was found, of the sorts that are searched."}}, "inhibitor_layers": {"Mo(110)": {"form": "a layer of C₂H₅S and C₂H₅ from Et₂S, held by S–Mo bonds (Et₂S → C₂H₅S* + C₂H₅*)", "molecules_in_the_cell": 4, "molecules_per_nm2": 2.6, "height_Å": 5.2, "bonds_to_the_face_of_its_largest_fragment": {"S–Mo": {"for_each_molecule": 3.0, "mean_Å": 2.44}}, "share_of_the_face_hidden_from_above": 0.88, "widest_opening_from_above_Å": 1.2, "widest_opening_with_one_missing_Å": 3.8, "energy_of_adding_the_first_eV": {"r²SCAN+rVV10": -3.91, "rev-vdW-DF2": -3.54, "optB88-vdW": -3.4, "spread": "0.51 eV (13%)"}, "loss_by_heat": {"equation": "C₂H₅S* → C₂H₅* + S*", "doubts": ["Some of these results are doubtful; see the notes after them."], "top_eV": {"r²SCAN+rVV10": 0.53, "rev-vdW-DF2": 0.49, "optB88-vdW": 0.41, "spread": "0.12 eV (23%)"}, "reaction_energy_eV": {"r²SCAN+rVV10": -0.54, "rev-vdW-DF2": -0.44, "optB88-vdW": -0.58, "spread": "0.14 eV (26%)"}, "vibrations": "calculated and estimated", "log10_rate_of_crossing_its_top_per_molecule_per_second": {"r²SCAN+rVV10": [8.4, 9.6, 10.3], "rev-vdW-DF2": [8.8, 9.9, 10.5], "optB88-vdW": [9.6, 10.5, 11.0], "spread": [1.2, 0.9, 0.7]}, "notes_on_the_results": {"doubts": ["By r²SCAN+rVV10 at 400 °C its product mostly falls back, so its rate of crossing is an upper limit on its decomposing by this path.", "In C₂H₅S* → C₂H₅* + S* nothing was followed to the gas. Its products lie where the path ended, which may be far above their lowest places. So the molecule may decompose nearly as fast as it crosses that top.", "The layer is crowded, in that its weakest molecule gains 0.8 eV less than a lone one in r²SCAN+rVV10. Any one molecule's loss can relieve that, so a fast loss may only thin the layer."]}}, "loss_by_H₂": {"equation": "C₂H₅S* + H₂ → C₂H₆S + H*", "doubts": ["Some of these results are doubtful; see the notes after them."], "top_eV": {"r²SCAN+rVV10": 0.47, "rev-vdW-DF2": 0.51, "optB88-vdW": 0.57, "spread": "0.10 eV (21%)"}, "note": "In r²SCAN+rVV10 its top is crossed far faster than this, and the rate is set by the escape of what leaves.", "reaction_energy_with_the_by_product_adsorbed_eV": {"r²SCAN+rVV10": 0.26, "rev-vdW-DF2": 0.37, "optB88-vdW": 0.38, "spread": "0.12 eV (46%)"}, "reaction_energy_with_the_by_product_in_the_gas_eV": {"r²SCAN+rVV10": 1.87, "rev-vdW-DF2": 1.8, "optB88-vdW": 1.83, "spread": "0.07 eV (4%)"}, "vibrations": "calculated", "log10_rate_per_molecule_per_second": {"r²SCAN+rVV10": [-13.1, -6.6, -3.8], "rev-vdW-DF2": [-10.7, -5.7, -3.3], "optB88-vdW": [-10.8, -6.0, -3.5], "spread": [2.4, 0.9, 0.5]}, "notes_on_the_results": {"doubts": ["Its saddle is very loose, or another motion's.", "The layer is crowded, in that its weakest molecule gains 0.8 eV less than a lone one in r²SCAN+rVV10. Any one molecule's loss can relieve that, so a fast loss may only thin the layer."]}}}, "SiO₂": {"no_layer": "No layer was built, since by r²SCAN+rVV10 the whole molecule leaves within a second even at 100 °C, and no reaction that was found would leave a lasting product within an hour at 1 kPa and up to 400 °C."}}, "precursor_on_a_full_layer": {"Mo(110)": {"note": "These take the layer as given, though r²SCAN+rVV10 doesn't show it to stay at 250 or 400 or 550 °C.", "cell": "1.54 nm², with 148 atoms in the slab and its layer, 2×2 k-points and a cutoff of 510 eV", "doubts": ["Some of these results are doubtful; see the notes after them."], "whole_molecule": {"held_by": "bonding of its Mo to the face's Mo and bonding of its Cl to the face's Mo", "shortest_distances_Å": {"its Cl to the face's Mo": 2.49, "its Mo to the face's Mo": 2.6}, "height_of_its_Mo_above_the_undisturbed_layer's_highest_heavy_atom_Å": -2.2, "bader_charge_of_the_bound_molecule_e": -2.0, "binding_energy_eV": {"r²SCAN+rVV10": -4.88, "rev-vdW-DF2": -4.31, "optB88-vdW": -4.32, "spread": "0.57 eV (12%)"}, "vibrations": "estimated", "desorption": {"log10_prefactor_per_second_at_400_C": 18.1, "log10_rate_constant_per_second": {"r²SCAN+rVV10": [-27.7, -17.4, -11.0], "rev-vdW-DF2": [-22.2, -13.2, -7.5], "optB88-vdW": [-22.3, -13.3, -7.6], "spread": [5.5, 4.2, 3.5]}}}, "reactions": "No further reaction was searched, since in the learned potential the precursor reacts freely with the face itself. The products of scission of its Mo–Cl bond didn't keep their bonds as DFT relaxed them.", "notes_on_the_results": {"doubts": ["The search moved inhibitors by up to 2.7 Å across the face, and the energies include that. No barrier to those moves was calculated, so the layer may block more than this shows."]}}}, "precursor_on_a_layer_with_one_molecule_missing": {"Mo(110)": {"note": "These take the layer as given, though r²SCAN+rVV10 doesn't show it to stay at 250 or 400 or 550 °C.", "cell": "1.54 nm², with 133 atoms in the slab and its layer, 2×2 k-points and a cutoff of 510 eV", "not_searched": ["No further reaction was searched, since in the learned potential the precursor reacts freely with the face itself."], "whole_molecule": {"held_by": "bonding of its Mo to the face's Mo and bonding of its Cl to the face's Mo", "shortest_distances_Å": {"its Cl to the face's Mo": 2.49, "its Mo to the face's Mo": 2.55}, "height_of_its_Mo_above_the_undisturbed_layer's_highest_heavy_atom_Å": -1.7, "bader_charge_of_the_bound_molecule_e": -2.0, "binding_energy_eV": {"r²SCAN+rVV10": -6.62, "rev-vdW-DF2": -6.08, "optB88-vdW": -6.17, "spread": "0.54 eV (8%)"}, "vibrations": "estimated", "desorption": {"log10_prefactor_per_second_at_400_C": 18.1, "log10_rate_constant_per_second": {"r²SCAN+rVV10": [-44.4, -30.5, -21.6], "rev-vdW-DF2": [-39.2, -26.4, -18.3], "optB88-vdW": [-40.1, -27.1, -18.9], "spread": [5.2, 4.1, 3.3]}}}, "fastest_reaction_by_r²SCAN+rVV10_at_400_C": {"equation": "MoCl₅ → MoCl₄* + Cl*", "doubts": ["Some of these results are doubtful; see the notes after them."], "sort": "scission of its Mo–Cl bond", "lengths_at_its_top_Å": {"Mo–Cl, parting": 3.13}, "barrier_eV": {"r²SCAN+rVV10": 0.2, "rev-vdW-DF2": 0.25, "optB88-vdW": 0.35, "spread": "0.15 eV (75%)"}, "top_eV": {"r²SCAN+rVV10": -6.42, "rev-vdW-DF2": -5.83, "optB88-vdW": -5.82, "spread": "0.60 eV (9%)"}, "reaction_energy_eV": {"r²SCAN+rVV10": -6.64, "rev-vdW-DF2": -6.13, "optB88-vdW": -6.1, "spread": "0.54 eV (8%)"}, "vibrations": "from the clean face and estimated", "log10_prefactor_per_second_at_400_C": 13.2, "notes_on_the_results": {"doubts": ["By r²SCAN+rVV10 at 400 °C its product mostly falls back, so its rate rests on the assumed further step, and would be higher if that is quicker, as when its parts move apart on the metal or one of them desorbs.", "Its saddle wasn't followed down to the reactants and the products.", "The search met a form of the layer that lies 0.15 eV below the one that it was given, and its energies count from that.", "The search moved inhibitors by up to 1.9 Å across the face, and the energies include that. No barrier to those moves was calculated, so the layer may block more than this shows."]}}, "log10_rate_of_the_fastest_reaction_per_site_per_second": {"r²SCAN+rVV10": [0.2, 0.2, 0.1], "rev-vdW-DF2": [0.5, 0.4, 0.3], "optB88-vdW": [-0.7, -0.5, -0.4], "spread": [1.2, 0.9, 0.7]}, "notes_on_the_results": {"doubts": ["The search met a form of the layer that lies 0.15 eV below the one that it was given, and its energies count from that."]}}}, "comparison": {"about": "These are calculated steps on ideal slabs, and no forecast of whether or where a film grows, even where the methods agree. A rule that we built on such steps called 22 of 50 published cases of selective deposition rightly (44%), where always saying “no selectivity” gets 25. What follows comes from the same states as the rates above. The precursor's uptake is how often an empty site gains it for at least a second. Where the bound molecule stays that long, every collision is assumed to count, less any that a calculated saddle before that state turns back. Otherwise it's the collisions times the chance of its likeliest reaction that leaves its central atom there. It has a range where a product can fall back or carry that atom off, or where the whole molecule, if it ignored its neighbours, would fill most sites but leaves within a second, as the further step that uses that state up takes a second or no time. Where r²SCAN+rVV10 has a by-product leave within that second, its calculated exit is the further step, and gives no range. By our own criterion the inhibitor stays where a lone molecule takes the layer's form within 100 s at 100 Pa, and then can't return to the gas within a second. A form that loses an H to a metal, or an acidic one to a bare metallic nitride's N or a metal's adsorbed O (whose hop to the metal is assumed), stays instead unless it's over 0.2 eV uphill in free energy, with that H adsorbed or gone as H₂ at 0.1 Pa, and always where we lack the H's energy. The layer is then taken to be complete, unless heat removes one of its molecules, or takes one over the top of a scission on a metal (other than a β hydrogen's), within a second, which may only thin it, and the precursor then has no rate. Nor has it where a form that wouldn't last crosses such a top, or loses one of two fragments other than H, sooner than it returns to the gas. Otherwise, where no form stays the surface is taken to be clean, though a few molecules may still break there, and where only another form does, whose layer wasn't calculated, the precursor has no rate. A layer is full by our own cut-off on what a further molecule gains, and a missing molecule's site is as it was before the inhibitor came. Further bonds, cross-links and reactions of a molecule's leftover ligands are left out, and only a few sorts of loss were searched. A form that has given off a by-product is assumed not to return, though on a hydroxylated oxide it might, by taking a neighbouring OH's proton.", "the_inhibitor's_fate": {"Mo(110)": {"r²SCAN+rVV10": ["thins or decomposes", "thins or decomposes", "thins or decomposes"], "rev-vdW-DF2": ["thins or decomposes", "thins or decomposes", "thins or decomposes"], "optB88-vdW": ["thins or decomposes", "thins or decomposes", "thins or decomposes"]}, "SiO₂": {"r²SCAN+rVV10": ["doesn't stay", "doesn't stay", "doesn't stay"], "rev-vdW-DF2": ["doesn't stay", "doesn't stay", "doesn't stay"], "optB88-vdW": ["doesn't stay", "doesn't stay", "doesn't stay"], "HSE06-D3(BJ)": ["doesn't stay", "doesn't stay", "doesn't stay"], "ωB97M-V": ["doesn't stay", "doesn't stay", "doesn't stay"]}}, "log10_of_the_precursor's_uptake_on_Mo(110)_over_that_on_SiO₂": {"without the inhibitor": {"r²SCAN+rVV10": [1.0, 1.8, 2.2], "rev-vdW-DF2": [2.0, 2.5, 2.8], "optB88-vdW": [0.0, 0.4, 1.0], "spread": [2.0, 2.1, 1.8]}}, "at_400_C": {"the inhibitor": "By r²SCAN+rVV10, on Mo(110) the inhibitor thins or decomposes, and on SiO₂ it doesn't stay. On Mo(110) heat breaks up a better-held molecule of the layer in very roughly 10^-10 s (C₂H₅S* → C₂H₅* + S*, -0.5 eV), though its fragments may rejoin. What that leaves can differ from the calculated gap.", "without the inhibitor": "By r²SCAN+rVV10, on Mo(110) the precursor binds by 6.8 eV and stays, and is assumed to be taken up at every collision, which is an upper limit, as any barrier on its way in is left out. On SiO₂ the precursor is taken up by reacting (O–H* + MoCl₅ → O–MoCl₄* + HCl), at about 10^2 s⁻¹. On SiO₂ that reaction may have an easier way than the one that is given, so the rate may be too low. Its calculated uptake is at least tenfold faster on Mo(110) by r²SCAN+rVV10 and rev-vdW-DF2, but within tenfold on the two by optB88-vdW. It's over 1 s⁻¹ on both by all 3 methods."}}, "run_times": {"about": "Measured hours of all the calculations that this pair draws on, most of which other records share. A card is a GPU.", "programs": ["dft", "dft", "PET-MAD-S 1.6.0", "simple-dftd3 1.7"], "r²SCAN+rVV10": {"core_hours": 1219.23}, "rev-vdW-DF2": {"core_hours": 112.1}, "optB88-vdW": {"core_hours": 113.38}, "HSE06-D3(BJ)": {"core_hours": 1.49, "card_hours": 0.06}, "ωB97M-V": {"core_hours": 0.26, "card_hours": 0.02}, "searches, and other runs": {"core_hours": 300.78, "card_hours": 0.1}}}